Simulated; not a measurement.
{"formula": "SiO2", "space_group": "Fd-3m", "property": "electronic permittivity and Born charges", "method": {"name": "HSE06 perturbation theory, with the ions held, on the structure from r²SCAN", "program": "dft", "known_error": "In our tests of HSE06 on 19 crystals without moments, the electronic permittivity was typically 2% from the measured one, and at worst 35% too low."}, "notes": ["The indices and the reflectance, at normal incidence, hold well below the gap and above the vibrations, and the polarisability is by Clausius and Mossotti's relation.", "Tensors have x along a and y in the plane of a and b, and a Born tensor is that of the atom at its site's listed position, with a row for each direction of the field.", "The remaining notes are on the crystal's structure and ground state.", "The gap in r²SCAN is typically 20 to 30% too narrow, by our tests."], "caution": "Some of these results are doubtful; see the notes after them.", "values": {"electronic_permittivity": 1.98, "refractive_index": 1.41, "principal_refractive_indices": [1.407, 1.407, 1.407], "birefringence": 0.0, "reflectance_below_the_gap": 0.029, "electronic_polarisability_Å3_per_formula_unit": 2.98, "electronic_permittivity_tensor": [[1.98, 0, 0], [0, 1.98, 0], [0, 0, 1.98]], "born_charges_e": [{"site": "Si", "mean": 3.49}, {"site": "O", "mean": -1.75, "tensor": [[-1.75, -0.71, -0.71], [-0.71, -1.75, -0.71], [-0.71, -0.71, -1.75]]}]}, "measured": ["Measured on SiO2 (amorphous): electronic permittivity 2.25.", "Measured on SiO2 (phase not stated): electronic permittivity 2.3 (from n squared).", "Measured on SiO2 (α-quartz, P3121): electronic permittivity 2.4.", "Measured: refractive index 1.466 (high-temperature cristobalite (cubic), at 589 nm, high-temperature form).", "Measured: refractive index 1.479 (high cristobalite (cubic), at 589 nm).", "Measured: refractive index 1.393 (dodecasil 3C, at 589 nm, mean index, guest-free microporous framework).", "Measured on SiO2 (quartz, P3121): size of the birefringence 0.009 (amethyst quartz).", "Measured on SiO2 (quartz, P3121): size of the birefringence 0.009 (approximate value).", "Measured on SiO2 (quartz (amethyst), P3121): size of the birefringence 0.009 (single crystal)."], "structure": {"origin_choice": 2, "cell": {"a": 7.401}, "sites": [["Si", "8a", 0.125, 0.125, 0.125], ["O", "16c", 0, 0, 0]], "relaxed_in": "r²SCAN", "starting_structure": "a calculated one from the Materials Project"}, "ground_state": {"method": "r²SCAN", "program": "dft", "energy_above_hull_meV_per_atom": 25, "magnetic_order": "none"}, "notes_on_the_results": {"notes": ["The structure's stability wasn't tested in HSE06. In r²SCAN a vibration at Γ is imaginary, at 88i cm⁻¹.", "The remaining notes are on the crystal's structure and ground state.", "The crystal lies 25 meV per atom above another structure of this formula, a measured one (COD 9005017) in space group P3_221."]}, "run_times": {"this_property": ["HSE06 single point (6 atoms, 3×3×3 k-mesh): 5 s on 16 vCPUs (AMD EPYC).", "HSE06 DFPT permittivity and Born charges with their ground state (6 atoms, 3×3×3 k-mesh, 4×4×4 k-mesh for the field's response in a reduced basis, 3×3×3 k-mesh for the exact exchange in that response): 50 s on 16 vCPUs (AMD EPYC).", "Together these used 15 vCPU-minutes."]}}